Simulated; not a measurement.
{"formula": "Gd2O2S", "space_group": "P-3m1", "property": "lattice thermal conductivity", "of": {"temperature_K": 300}, "method": {"name": "the phonons' Boltzmann equation with three-phonon, four-phonon and isotope scattering but none by spins, and wave-like tunnelling between branches, on forces from r²SCAN", "program": "The DFT code, phono3py 4.13 and FourPhonon 1.3, with our own scripts for the force constants", "known_error": "In our test of r²SCAN near 300 K on 44 crystals that are bonded in three dimensions, it lay typically 13% above single crystals' measured values and 50% above polycrystals', and one in ten was off by a factor of 2. None of those was a metal or a magnet, or held hydrogen."}, "notes": ["The conductivity is a mean over directions, for the perfect lattice as it is at 0 K, whether or not that survives to this temperature.", "The force constants were fitted to the forces in 68 randomly displaced supercells, with Born charges found by perturbation theory with PBEsol, on the crystal as relaxed in that.", "The strongest bonds set the cubic forces' share, which says little of a loosely held atom.", "The carriers' medians are weighted by the heat that each mode carries, and that of the free path needn't be the product of the other two. These medians follow whichever modes still carry the heat, so more scattering can raise them.", "Branches are counted from the lowest at each wavevector.", "The phonons' mesh has 2,601 wavevectors, and a listed mode's share of the heat is that of all its equivalent wavevectors together. The modes nearest Γ also stand for the longer waves that the mesh misses, so their shares, and those of the lowest frequencies, depend on the mesh.", "Tunnelling between branches is in the conductivity, and is left out of the shares of the heat and of the medians.", "The grains' walls are taken to scatter every phonon. The values by axis within one grain include tunnelling.", "The crystal is taken as perfectly ordered, and any mixing of its elements on one kind of site, as in a solid solution, would usually lower the conductivity, and greatly if their masses differ widely.", "The heat capacity and the diffusivity too are the vibrations' alone.", "Wavevectors q are in the reciprocal axes of the conventional cell.", "The remaining notes are on the crystal's structure and ground state.", "The gap in r²SCAN is typically 20 to 30% too narrow, by our tests.", "r²SCAN can choose the wrong magnetic order, or give one to a crystal that really has none."], "values": {"conductivity_W_per_m_K": 14, "conductivity_by_axis_W_per_m_K": {"a": 16, "b": 16, "c": 11}, "isotopically_pure_conductivity_W_per_m_K": 15, "conductivity_in_100_nm_grains_W_per_m_K": 7.8, "conductivity_by_axis_within_one_100_nm_grain_W_per_m_K": {"a": 9.3, "b": 9.3, "c": 4.8}, "frequency_below_which_heat_is_carried_in_100_nm_grains_cm-1": {"50%": 88, "90%": 177}, "percent_of_heat_by_the_lowest_three_branches_in_100_nm_grains": 71, "lattice_thermal_diffusivity_mm2_per_s": 6.9, "isochoric_heat_capacity_MJ_per_m3_K": 2.08, "heat_carriers": {"median_free_path_nm": 67, "median_speed_km_per_s": 2.7, "median_lifetime_ps": 25, "percent_of_heat_capacity_that_carries_half_the_heat": 1.6}, "frequency_below_which_heat_is_carried_cm-1": {"50%": 65, "90%": 140}, "percent_of_heat_by_frequency_cm-1": {"0 to 20": 2, "20 to 40": 23, "40 to 60": 18, "60 to 80": 17, "80 to 100": 16, "100 to 120": 8, "120 to 140": 5, "140 to 160": 3, "160 to 180": 2, "180 to 200": 1, "over 200": 5}, "percent_of_heat_by_branch": {"1": 29, "2": 23, "3": 32, "4": 5, "5": 5, "6": 2, "7 to 15": 4}, "modes_that_carry_the_most_heat": [{"branch": 3, "at": "q = (1/17, 0, 0)", "equivalent_wavevectors": 6, "frequency_cm-1": 31, "speed_km_per_s": 5.2, "lifetime_ps": 150, "percent_of_heat": 5.9}, {"branch": 3, "at": "q = (0, 0, 1/9)", "equivalent_wavevectors": 2, "frequency_cm-1": 28, "speed_km_per_s": 5.0, "lifetime_ps": 420, "percent_of_heat": 5.3}, {"branch": 3, "at": "q = (1/17, 0, 1/9)", "equivalent_wavevectors": 6, "frequency_cm-1": 43, "speed_km_per_s": 5.2, "lifetime_ps": 92, "percent_of_heat": 3.0}, {"branch": 1, "at": "q = (0, 1/17, 1/9)", "equivalent_wavevectors": 6, "frequency_cm-1": 23, "speed_km_per_s": 2.8, "lifetime_ps": 210, "percent_of_heat": 2.1}, {"branch": 3, "at": "q = (0, 1/17, 1/9)", "equivalent_wavevectors": 6, "frequency_cm-1": 43, "speed_km_per_s": 5.1, "lifetime_ps": 50, "percent_of_heat": 1.6}, {"branch": 1, "at": "q = (1/17, 0, 0)", "equivalent_wavevectors": 6, "frequency_cm-1": 16, "speed_km_per_s": 2.7, "lifetime_ps": 130, "percent_of_heat": 1.4}, {"branch": 3, "at": "q = (1/17, 1/17, 1/9)", "equivalent_wavevectors": 12, "frequency_cm-1": 61, "speed_km_per_s": 4.8, "lifetime_ps": 27, "percent_of_heat": 1.3}, {"branch": 1, "at": "q = (1/17, 0, 1/9)", "equivalent_wavevectors": 6, "frequency_cm-1": 23, "speed_km_per_s": 2.8, "lifetime_ps": 120, "percent_of_heat": 1.2}], "heat_capacity_weighted_anharmonic_linewidth_percent_of_frequency": 1.2, "cubic_forces_at_classical_thermal_displacements_percent_of_harmonic": 15, "four_phonon_percent_of_heat_carrying_phonons_scattering": 4, "tunnelling_percent_of_conductivity": 1}, "structure": {"cell": {"a": 3.854, "c": 6.67}, "sites": [["Gd", "2d", "1/3", "2/3", 0.2816], ["O", "2d", "1/3", "2/3", 0.6288], ["S", "1a", 0, 0, 0]], "relaxed_in": "r²SCAN", "starting_structure": "a measured one from the Crystallography Open Database"}, "ground_state": {"method": "r²SCAN", "program": "dft", "energy_above_hull_meV_per_atom": 0, "magnetic_order": "antiferromagnetic"}, "notes_on_the_results": {"notes": ["The forces are those of the antiferromagnetic state that was calculated, at 0 K. Its spins then have less symmetry than the crystal, so the fit averages the force constants over their domains, and misses the harmonic forces by 1.0%. Heat that the spins carry is left out, and so is their scattering of phonons. That scattering would lower the lattice's part, above all where the spins are disordered. In our test at 300 K, MnF₂, MnO and MnTe, and NiO and Fe₂O₃ with a U, came out at 0.7 to 1.4 times their measured conductivities, but Cr₂O₃ at 3.4 times.", "The conductivity would be 5% higher without four-phonon scattering, and 2% lower in the relaxation-time approximation.", "Our own correction for the longest sound waves, which phono3py's mesh samples poorly, gives 10% of the conductivity.", "By the fitted force constants, the lowest optical mode at Γ is 105 cm⁻¹, moving the atoms mostly perpendicular to c, with 98% of its kinetic energy on Gd; and the lowest mode of the waves that double the cell, at A, is 61 cm⁻¹, moving the atoms mostly perpendicular to c, with 93% of its kinetic energy on Gd. A mode can be low because its atoms are heavy, so these shares needn't show which atom is held most loosely.", "A separate calculation of its harmonic spectrum, by frozen waves, found no imaginary mode at its own wavevectors."]}, "run_times": {"this_property": ["Drawing of randomly displaced supercells: 1 s on 4 vCPUs (AMD EPYC).", "r²SCAN single point, 50 runs (spin-polarised): from 15 s (50 atoms, 4 k-points) to 32 s (50 atoms, 2×2×2 k-mesh) on 16 vCPUs, summing to 17 min.", "r²SCAN single point, 22 runs (spin-polarised): from 18 s (50 atoms, 2 k-points) to 45 s (30 atoms, 2×2×2 k-mesh) on 4 vCPUs (AMD EPYC), summing to 12 min.", "PBEsol single point, 2 runs (10 atoms, spin-polarised): 11 s (48 k-points) and 21 s (240 k-points) on 4 vCPUs (AMD EPYC).", "PBEsol relaxation (10 atoms, 48 k-points, spin-polarised, 6 steps): 17 s on 4 vCPUs (AMD EPYC).", "PBEsol single point with band energies (10 atoms, 240 k-points, bands at 112 k-points, spin-polarised): 15 s on 16 vCPUs (AMD EPYC).", "PBEsol single point with band energies (10 atoms, 240 k-points, bands at 11 k-points, spin-polarised): 24 s on 4 vCPUs (AMD EPYC).", "PBEsol DFPT permittivity and Born charges with their ground state (10 atoms, 80 k-points, further k-points of its own for the field's response, spin-polarised): 18 s on 16 vCPUs (AMD EPYC).", "phono3py and FourPhonon, phonon Boltzmann transport with three-phonon scattering and randomly sampled four-phonon processes, after a fit of force constants to given forces (5 atoms, 2,601 three-phonon q-points): 2.9 min on 16 vCPUs (Intel Xeon).", "Together these used 6.4 vCPU-hours."]}}